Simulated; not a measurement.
{"formula": "Li3CeZr2S6", "space_group": "C2/m", "property": "band gap", "method": {"name": "HSE06, without phonons or spin–orbit coupling", "program": "dft", "known_error": "In our tests HSE06 left no gap in two magnets that are measured to have one of about 1 eV or more."}, "notes": ["The calculation keeps the crystal's symmetry, so it could miss a gap that needs orbitals or charges to order, or atoms to pair.", "The remaining notes are on the crystal's structure and ground state.", "r²SCAN leaves the 4f electron of trivalent Ce at the Fermi level, which can make an insulator a metal. A partly filled 4f shell has several states in r²SCAN, and a calculation can end in one that is up to 0.1 eV per atom above the lowest.", "r²SCAN can give a metal moments that are too large, or that the real one lacks, and can choose the wrong order."], "caution": "Some of these results are doubtful; see the notes after them.", "values": {"band_gap_eV": 0.0}, "structure": {"cell": {"a": 6.52, "b": 11.311, "c": 6.601, "beta": 109.31}, "sites": [["Li", "2a", 0, 0, 0], ["Li", "4g", 0, 0.3323, 0], ["Ce", "2d", 0, 0.5, 0.5], ["Zr", "4h", 0, 0.1655, 0.5], ["S", "4i", 0.2307, 0, 0.7551], ["S", "8j", 0.2391, 0.1778, 0.2498]], "relaxed_in": "r²SCAN", "starting_structure": "a calculated one from the Alexandria database"}, "ground_state": {"method": "r²SCAN", "program": "dft", "energy_above_hull_meV_per_atom": 66, "band_gap_eV": 0.0, "magnetic_order": "antiferromagnetic", "kind_of_order_is_decided_in_this_method": false}, "notes_on_the_results": {"notes": ["HSE06's state is the lower of two that were found with the d or f orbitals filled differently, by 2 meV per atom.", "The remaining notes are on the crystal's structure and ground state.", "The magnetic order is undecided, since the lowest states are too close to rank with confidence."]}, "run_times": {"this_property": ["HSE06 single point with band energies, 2 runs (24 atoms, 32 k-points, bands at 7 k-points, spin-polarised): 31 to 41 min each on 32 vCPUs (Intel Xeon).", "PBEsol+U single point, 2 runs (24 atoms, 9 k-points, spin-polarised): 21 to 35 s each on 4 vCPUs (Intel Xeon).", "PBEsol+U single point (24 atoms, 9 k-points, spin-polarised): 31 s on 16 vCPUs (Intel Xeon).", "PBEsol+U search for the lowest filling of the orbitals (24 atoms, 9 k-points, spin-polarised, light settings): 66 s on 4 vCPUs (Intel Xeon).", "Together these used 39 vCPU-hours."]}}